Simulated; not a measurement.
{"formula": "Sr2YSbO6", "space_group": "P2_1/c", "property": "point defect", "of": {"defect": "O vacancy", "site": ["O", "4e", 0.1893, 0.0201, 0.2651]}, "method": {"name": "HSE06 supercell at one k-point, with the atoms held where r²SCAN left them after a search in PBEsol, and corrected for its size", "program": "VASP 6.6.1, with our DFT code for the band gap and the permittivities, and pydefect 0.10.1 for the correction", "known_error": "Seven anion vacancies' levels were 0.5 eV from measured ones on average."}, "notes": ["Charges from +2 to 0 were calculated, in a supercell of 80 atoms whose images lie 11.6 Å apart. There, at one mean-value k-point, away from Γ, VASP relaxed nine defect structures with PBEsol, and then, with r²SCAN, the best at each charge that the defect held. A relaxation stops, often at its first step in the second functional, once it is predicted to gain under 4 meV more in the first or 8 meV in the second, and that gain is counted. One that runs out of steps may have up to 50 meV left. The size correction (after Kumagai and Oba) uses a static permittivity of 15.4 to 17.5 by axis. Of three sites it is on the one that is lowest at a charge of +2, by 0.00 and 0.05 eV in PBEsol. Its other charges were started only there, and on another site its levels may differ.", "VASP then ran HSE06 on three of the defect's structures and on the perfect cell, with the atoms held. Those are the states that were stable in r²SCAN or might become so, and the hybrid hasn't tested any other charge. The valence-band top is the perfect cell's highest level, moved by r²SCAN's step from its k-point to the true top, and the gap of 5.8 eV is HSE06's by our DFT code. These values leave out spin–orbit coupling, which hardly changes the ground state's gap.", "The remaining notes are on the crystal's structure and ground state.", "The gap in r²SCAN is typically 20 to 30% too narrow, by our tests."], "caution": "Some of these results are doubtful; see the notes after them.", "values": {"host_band_gap_eV": 5.77, "stable_charges": [2, 1, 0], "further_charges_may_be_stable": true, "transition_levels": [{"charges": "+2/+1", "above_valence_band_eV": 2.82, "below_conduction_band_eV": 2.95}, {"charges": "+1/0", "above_valence_band_eV": 2.83, "below_conduction_band_eV": 2.94}]}, "structure": {"cell": {"a": 5.814, "b": 5.865, "c": 10.07, "beta": 125.03}, "sites": [["Sr", "4e", 0.2583, 0.0328, 0.7505], ["Y", "2a", 0, 0, 0], ["Sb", "2d", 0.5, 0, 0.5], ["O", "4e", 0.1893, 0.0201, 0.2651], ["O", "4e", 0.2683, 0.7008, 0.039], ["O", "4e", 0.3438, 0.228, 0.0414]], "relaxed_in": "r²SCAN", "starting_structure": "a calculated one from the Materials Project"}, "ground_state": {"method": "r²SCAN", "program": "our DFT code", "energy_above_hull_meV_per_atom": 0, "magnetic_order": "none"}, "notes_on_the_results": {"notes": ["As the Fermi level rises through the gap, the defect's charge goes from +2 to +1, then 0. (+2/+1) lies 2.82 eV above the valence-band top and 2.95 eV below the conduction-band bottom. (+1/0) lies 2.83 eV above the valence-band top and 2.94 eV below the conduction-band bottom. No negative state was found to be stable in the gap.", "Counting from the valence-band top, the study from r²SCAN's energies, in the same gap, has (+2/+1) at 2.73 eV; (+1/0) at 2.84 eV.", "At a charge of +2, its nearest Sb (at first 1.99 Å away) moves about 0.2 Å outwards, and its nearest Y (at first 2.23 Å away) moves about 0.2 Å outwards. At a charge of +1, with one unpaired electron and 82% of the atoms' spin on one Sb and four O, its nearest Sb (at first 1.99 Å away) moves by under 0.05 Å on average, and its nearest Y (at first 2.23 Å away) moves about 0.15 Å outwards. At a charge of 0, its nearest Sb (at first 1.99 Å away) moves about 0.2 Å inwards, and its nearest Y (at first 2.23 Å away) moves about 0.1 Å outwards.", "No run was made at a negative charge, since the search stops where PBEsol shows no level of the defect's own for more electrons, so such a state isn't ruled out.", "The charge +1 is stable by only 0.01 eV, which is within this method's error, so it may not be stable at all. HSE06 often makes so wide a gap too narrow, by a few tenths of an eV or, in the widest, by over 2 eV, so levels may lie further from one edge or both than is given, and one just inside the true gap may be missed.", "The remaining notes are on the crystal's structure and ground state.", "Learned potentials relaxed some other structures of this formula and put them higher, and DFT didn't calculate them, so one may still be lower."]}, "run_times": {"this_property": ["Our DFT code, r²SCAN single point (20 atoms, 36 k-points): 12 s on 4 vCPUs (AMD EPYC).", "Our DFT code, HSE06 single point with band energies (20 atoms, 24 k-points, bands at 4 k-points): 97 s on 16 vCPUs (AMD EPYC).", "Our DFT code, r²SCAN single point with band energies (20 atoms, 64 k-points, bands at 4 k-points): 16 s on 4 vCPUs (AMD EPYC).", "Our DFT code, r²SCAN DFPT Γ-point phonons, permittivity and Born charges with their ground state (20 atoms, 36 k-points, further k-points of its own for the field's response): 40 s on 16 vCPUs (AMD EPYC).", "pydefect, finite-size charge corrections, 10 runs: 2 to 3 s each on 4 vCPUs, summing to 29 s.", "Its runs, timed or not, include those on the perfect crystal, and the semilocal search for the defect's structures."]}}